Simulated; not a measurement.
{"material": "amorphous Hf₂Y₂O₇ on InP", "family": "amorphous insulators on silicon, germanium and other cubic channels", "design": {"channel": "InP", "host": "Hf", "guest": "Y", "share": 0.5, "nitrogen": 0}, "what": "one periodic stack of amorphous Hf₂Y₂O₇ and InP(001), with two interfaces", "formula": "Hf24In48Y24O96P40", "method": "A stack is periodic, with two abrupt interfaces on InP(001), and has no native oxide, interlayer, hydrogen or fixed charge. Both of the channel's faces end in In. The insulator has just enough extra anions to take the electrons of the faces' cut bonds. The insulator was melted and quenched between the faces by the learned potential PET-MAD, with every mass set to 25 u, under restraints that keep the channel whole, its back bonds free of anions, the anions apart and the film unpolarised. Then r²SCAN relaxed it for up to about eight steps at one k-point, with the channel's inner planes held, and lined up the two sides by the potentials at their atoms. The insulator's edges are medians over 6 cells of the glass alone, which PET-MAD quenched and r²SCAN relaxed. They are from PBE0 with 1/ε∞ of exact exchange, in one snapshot of PET-MAD's zero-point and 300 K vibrations. The channel's edges are HSE06's at r²SCAN's lattice, with the valence edge raised as spin–orbit coupling raises r²SCAN's. The code is our DFT code, but for the channel's lattice and spin–orbit shift and the glass's ε∞, which are VASP's.", "check_against_measurements": {"summary": "This method failed its check, against internal photoemission from one group on 12 channels and photoemission from seven groups on silicon. Between channels, a change in the insulator's conduction edge over the channel's valence edge was 0.68 eV off (root mean square), where 0.5 was allowed and predicting no change gives 0.70. A change of insulator was 0.69 eV off for electrons, against 0.64, and 0.87 for holes, against 0.92. Without silica, both were about twice as far off as predicting no change. Against internal photoemission, the conduction edges of insulators other than silica lay 0.5 eV too low on silicon, on average, and 0.5 eV too high on germanium. Barriers for holes were 0.7 eV too high on average, and Al₂O₃'s and HfO₂'s on silicon 0.9 to 2.3 eV too high. Nine of the alloy channels weren't compared, SiGe among them. The channel's gap, which the barrier for electrons subtracts, is unchecked, as are the density, the permittivity and the bonds.", "properties": {}}, "caveats": ["The potential feels no long-range field, and it sets where the ions near the interface end up, and so the interface's dipole. Melting eight pairs again in r²SCAN moved their mean barriers by up to 0.7 eV, and the standard errors leave that out.", "A stack has a gap if r²SCAN gives it over 0.3 eV at its one k-point. The others are averaged in, and the mean is unsound if they are the majority.", "By our own rule, a cell is partly crystallised if its cations' strongest Bragg peak is over half a perfect crystal's. Glassy ones have 0.15 to 0.4 of it, and some lie between.", "The hybrid's gaps of these glasses can miss those of real films by about 2 eV either way. Silica's is 9.9 eV against a measured 8.9 (Afanas'ev and Stesmans, 2000)."], "this_stack": {"electron_barrier_ev": 2.809, "hole_barrier_ev": 2.045, "r2scan_gap_at_one_k_point_ev": 1.666}, "mean_of_all_stacks": {"electron_barrier_ev": 2.709, "hole_barrier_ev": 2.146, "percent_with_a_gap": 100.0}, "partly_crystallised": false, "strongest_bragg_peak_of_the_cations": 0.275, "mean_atom_of_the_channel_faces": {"bonds_to_insulator_anions": 2.25, "bonds_to_insulator_cations": 0.188, "bonds_along_the_face": 0.0, "share_with_under_four_bonds": 0.0}, "largest_force_left_ev_angstrom": 0.493, "quench_ps": 13.8, "structure_from_learned_potential": {"lattice_angstrom": [[11.81, 0.0, 0.0], [0.0, 11.81, 0.0], [0.0, 0.0, 32.137]], "sites_fractional": [["In", 0.0192, 0.0066, 0.4622], ["In", 0.2437, 0.2472, 0.462], ["In", 0.0295, 0.503, 0.4682], ["In", 0.2573, 0.7386, 0.4604], ["In", 0.5137, 0.9651, 0.4813], ["In", 0.7201, 0.2201, 0.4619], ["In", 0.4989, 0.4991, 0.4456], ["In", 0.7261, 0.7115, 0.4568], ["P", 0.1258, 0.3746, 0.4137], ["P", 0.3854, 0.1136, 0.4252], ["P", 0.133, 0.8715, 0.4159], ["P", 0.3676, 0.6232, 0.4076], ["P", 0.6235, 0.3575, 0.4094], ["P", 0.872, 0.1183, 0.4172], ["P", 0.6201, 0.8678, 0.4174], ["P", 0.8864, 0.6141, 0.4187], ["In", 0.9954, 0.2474, 0.3691], ["In", 0.2562, 0.0027, 0.371], ["In", 0.0003, 0.7489, 0.3699], ["In", 0.2431, 0.4937, 0.3651], ["In", 0.4897, 0.2365, 0.3682], ["In", 0.7467, 0.9956, 0.3695], ["In", 0.5002, 0.7528, 0.3667], ["In", 0.7531, 0.4964, 0.369], ["P", 0.125, 0.125, 0.3215], ["P", 0.375, 0.375, 0.3215], ["P", 0.125, 0.625, 0.3215], ["P", 0.375, 0.875, 0.3215], ["P", 0.625, 0.125, 0.3215], ["P", 0.875, 0.375, 0.3215], ["P", 0.625, 0.625, 0.3215], ["P", 0.875, 0.875, 0.3215], ["In", 0.0, 0.0, 0.2756], ["In", 0.25, 0.25, 0.2756], ["In", 0.0, 0.5, 0.2756], ["In", 0.25, 0.75, 0.2756], ["In", 0.5, 0.0, 0.2756], ["In", 0.75, 0.25, 0.2756], ["In", 0.5, 0.5, 0.2756], ["In", 0.75, 0.75, 0.2756], ["P", 0.125, 0.375, 0.2297], ["P", 0.375, 0.125, 0.2297], ["P", 0.125, 0.875, 0.2297], ["P", 0.375, 0.625, 0.2297], ["P", 0.625, 0.375, 0.2297], ["P", 0.875, 0.125, 0.2297], ["P", 0.625, 0.875, 0.2297], ["P", 0.875, 0.625, 0.2297], ["In", 0.0, 0.25, 0.1837], ["In", 0.25, 0.0, 0.1837], ["In", 0.0, 0.75, 0.1837], ["In", 0.25, 0.5, 0.1837], ["In", 0.5, 0.25, 0.1837], ["In", 0.75, 0.0, 0.1837], ["In", 0.5, 0.75, 0.1837], ["In", 0.75, 0.5, 0.1837], ["P", 0.125, 0.125, 0.1378], ["P", 0.375, 0.375, 0.1378], ["P", 0.125, 0.625, 0.1378], ["P", 0.375, 0.875, 0.1378], ["P", 0.625, 0.125, 0.1378], ["P", 0.875, 0.375, 0.1378], ["P", 0.625, 0.625, 0.1378], ["P", 0.875, 0.875, 0.1378], ["In", 0.995, 0.0056, 0.093], ["In", 0.25, 0.2556, 0.0897], ["In", 0.0032, 0.5004, 0.0916], ["In", 0.252, 0.7513, 0.0896], ["In", 0.5004, 0.995, 0.0892], ["In", 0.7508, 0.251, 0.0931], ["In", 0.4974, 0.5048, 0.0899], ["In", 0.7497, 0.7475, 0.0914], ["P", 0.1331, 0.3926, 0.0412], ["P", 0.3771, 0.1306, 0.0421], ["P", 0.1171, 0.8788, 0.048], ["P", 0.3794, 0.6295, 0.0387], ["P", 0.6368, 0.3856, 0.0453], ["P", 0.8804, 0.1372, 0.0477], ["P", 0.6221, 0.8585, 0.043], ["P", 0.8815, 0.6268, 0.0446], ["In", 0.0133, 0.2596, 0.9981], ["In", 0.218, 0.0221, 0.0044], ["In", 0.9869, 0.769, 0.9979], ["In", 0.2242, 0.5457, 0.9912], ["In", 0.5354, 0.2397, 0.0031], ["In", 0.7522, 0.0018, 0.0086], ["In", 0.5162, 0.7236, 0.9851], ["In", 0.7939, 0.4757, 0.999], ["O", 0.1005, 0.1228, 0.9758], ["O", 0.7434, 0.5608, 0.8591], ["Hf", 0.8719, 0.6318, 0.8985], ["O", 0.4528, 0.6847, 0.8429], ["O", 0.6848, 0.9247, 0.6547], ["O", 0.9547, 0.7526, 0.9338], ["Hf", 0.1625, 0.0799, 0.6326], ["O", 0.8663, 0.4975, 0.7709], ["O", 0.2953, 0.9634, 0.6257], ["Hf", 0.3894, 0.9165, 0.9189], ["O", 0.7555, 0.3334, 0.8775], ["O", 0.9323, 0.6528, 0.6916], ["Y", 0.2662, 0.5003, 0.5395], ["O", 0.3257, 0.4122, 0.5974], ["O", 0.3975, 0.2183, 0.8048], ["O", 0.3231, 0.7568, 0.9154], ["O", 0.3998, 0.8016, 0.4914], ["Y", 0.7644, 0.7501, 0.6802], ["O", 0.8719, 0.917, 0.9743], ["O", 0.1991, 0.3352, 0.5166], ["O", 0.1436, 0.1145, 0.5725], ["Y", 0.3694, 0.816, 0.8069], ["O", 0.1349, 0.6861, 0.9729], ["O", 0.9696, 0.3939, 0.5161], ["O", 0.4471, 0.9089, 0.8607], ["Hf", 0.761, 0.6866, 0.5657], ["O", 0.8617, 0.8306, 0.5819], ["Hf", 0.2355, 0.2624, 0.7066], ["O", 0.2746, 0.1262, 0.7425], ["Y", 0.0369, 0.7659, 0.5517], ["O", 0.5757, 0.2972, 0.9404], ["O", 0.1789, 0.2803, 0.8518], ["O", 0.7539, 0.0455, 0.9076], ["O", 0.7132, 0.5888, 0.7091], ["O", 0.583, 0.644, 0.5548], ["Y", 0.0597, 0.7907, 0.6802], ["Y", 0.6213, 0.4625, 0.9098], ["O", 0.5231, 0.4344, 0.6603], ["Hf", 0.908, 0.2534, 0.6456], ["Y", 0.8035, 0.1243, 0.8415], ["O", 0.5184, 0.617, 0.9305], ["O", 0.0031, 0.6823, 0.8589], ["Y", 0.8457, 0.9762, 0.6252], ["O", 0.9191, 0.6293, 0.5481], ["O", 0.0768, 0.3054, 0.9301], ["O", 0.8158, 0.033, 0.7603], ["O", 0.2215, 0.5905, 0.8549], ["O", 0.0733, 0.0906, 0.7854], ["Hf", 0.2143, 0.1799, 0.8032], ["Y", 0.991, 0.0546, 0.7187], ["Y", 0.6525, 0.2021, 0.5657], ["O", 0.2661, 0.2249, 0.6409], ["O", 0.415, 0.4958, 0.7551], ["O", 0.9679, 0.411, 0.8396], ["O", 0.6429, 0.5643, 0.477], ["O", 0.4546, 0.8014, 0.6133], ["O", 0.9445, 0.3458, 0.7214], ["Y", 0.599, 0.7763, 0.8736], ["Hf", 0.2812, 0.7928, 0.6231], ["O", 0.1646, 0.3142, 0.7641], ["O", 0.7316, 0.3771, 0.6953], ["O", 0.9765, 0.8908, 0.5077], ["Y", 0.5175, 0.9789, 0.6203], ["O", 0.9771, 0.1016, 0.627], ["O", 0.6951, 0.8452, 0.734], ["Y", 0.0646, 0.9463, 0.8272], ["Hf", 0.8645, 0.5012, 0.7054], ["O", 0.6683, 0.3221, 0.5112], ["O", 0.1172, 0.9683, 0.6825], ["O", 0.1077, 0.8054, 0.6129], ["O", 0.529, 0.8575, 0.9434], ["Y", 0.1406, 0.4393, 0.8855], ["O", 0.7587, 0.5003, 0.5639], ["O", 0.1161, 0.1396, 0.4825], ["O", 0.8223, 0.1329, 0.6861], ["O", 0.4384, 0.4783, 0.508], ["O", 0.8635, 0.3297, 0.9688], ["O", 0.1025, 0.519, 0.581], ["Y", 0.7685, 0.2437, 0.7398], ["Y", 0.5793, 0.4707, 0.7219], ["Y", 0.1246, 0.1312, 0.9072], ["Y", 0.1322, 0.7671, 0.9079], ["O", 0.6552, 0.8469, 0.8201], ["O", 0.9109, 0.1257, 0.5249], ["Hf", 0.4602, 0.7626, 0.5508], ["O", 0.8454, 0.2706, 0.799], ["O", 0.5099, 0.9264, 0.5468], ["O", 0.615, 0.1427, 0.7442], ["Y", 0.693, 0.4524, 0.6283], ["O", 0.4551, 0.0833, 0.9083], ["O", 0.5066, 0.1672, 0.6091], ["O", 0.4359, 0.9939, 0.7844], ["O", 0.2591, 0.0634, 0.848], ["O", 0.414, 0.2552, 0.6986], ["Hf", 0.4476, 0.0766, 0.8396], ["O", 0.9708, 0.4962, 0.9129], ["O", 0.6551, 0.08, 0.4961], ["O", 0.1972, 0.8185, 0.8398], ["O", 0.8998, 0.8935, 0.6862], ["O", 0.7174, 0.0347, 0.5811], ["Y", 0.162, 0.3908, 0.6251], ["O", 0.8993, 0.4444, 0.6417], ["Hf", 0.0523, 0.2119, 0.5363], ["O", 0.0114, 0.3077, 0.5937], ["O", 0.7584, 0.5529, 0.9433], ["O", 0.4649, 0.4585, 0.8703], ["Hf", 0.0153, 0.3943, 0.7788], ["O", 0.1021, 0.5401, 0.7704], ["Y", 0.2615, 0.5729, 0.7274], ["O", 0.7298, 0.7909, 0.5142], ["Hf", 0.9129, 0.3319, 0.908], ["O", 0.2719, 0.5032, 0.9309], ["Hf", 0.3725, 0.6011, 0.8901], ["O", 0.2157, 0.4264, 0.6881], ["O", 0.8813, 0.9561, 0.843], ["Hf", 0.4486, 0.1104, 0.7348], ["O", 0.5629, 0.3768, 0.5837], ["O", 0.1511, 0.6227, 0.4956], ["Hf", 0.115, 0.6838, 0.8086], ["Hf", 0.941, 0.4662, 0.5709], ["O", 0.6275, 0.1013, 0.9794], ["O", 0.0874, 0.2008, 0.682], ["Hf", 0.7839, 0.4279, 0.8213], ["O", 0.7278, 0.6515, 0.6247], ["Hf", 0.6119, 0.1405, 0.9174], ["O", 0.2523, 0.7152, 0.7696], ["O", 0.0461, 0.9429, 0.8981], ["O", 0.511, 0.0078, 0.693], ["O", 0.7727, 0.2733, 0.611], ["Y", 0.8079, 0.8557, 0.7894], ["Y", 0.4586, 0.3937, 0.8092], ["Hf", 0.6025, 0.4719, 0.5314], ["O", 0.6049, 0.1402, 0.8514], ["O", 0.9463, 0.1751, 0.884], ["Hf", 0.8737, 0.9138, 0.9105], ["O", 0.6368, 0.3981, 0.787], ["O", 0.3007, 0.7047, 0.5668], ["O", 0.2494, 0.9777, 0.9431], ["O", 0.7758, 0.7823, 0.8943], ["Y", 0.8009, 0.9661, 0.5259], ["Hf", 0.6877, 0.9987, 0.7123], ["O", 0.2401, 0.7071, 0.6752], ["O", 0.0111, 0.8083, 0.7835], ["Hf", 0.4349, 0.3122, 0.6302]]}, "structure_after_r2scan": {"lattice_angstrom": [[11.81, 0.0, 0.0], [0.0, 11.81, 0.0], [0.0, 0.0, 32.137]], "sites_fractional": [["In", 0.0175, 0.0213, 0.4609], ["In", 0.2243, 0.2529, 0.4634], ["In", 0.0531, 0.4853, 0.4752], ["In", 0.2481, 0.7451, 0.4603], ["In", 0.5053, 0.9767, 0.4761], ["In", 0.7076, 0.2325, 0.4571], ["In", 0.4869, 0.5069, 0.4447], ["In", 0.7303, 0.7151, 0.4524], ["P", 0.1168, 0.3712, 0.4104], ["P", 0.3741, 0.1189, 0.4273], ["P", 0.1255, 0.8789, 0.4162], ["P", 0.3571, 0.6306, 0.4066], ["P", 0.6118, 0.3662, 0.4067], ["P", 0.8668, 0.1258, 0.4172], ["P", 0.6174, 0.8714, 0.416], ["P", 0.8927, 0.6079, 0.4201], ["In", 0.9906, 0.2441, 0.3673], ["In", 0.2545, 0.0024, 0.371], ["In", 0.9968, 0.7459, 0.3706], ["In", 0.241, 0.4918, 0.3649], ["In", 0.485, 0.2345, 0.3679], ["In", 0.7464, 0.9955, 0.3693], ["In", 0.4994, 0.7524, 0.3664], ["In", 0.7556, 0.4996, 0.3698], ["P", 0.125, 0.125, 0.3215], ["P", 0.375, 0.375, 0.3215], ["P", 0.125, 0.625, 0.3215], ["P", 0.375, 0.875, 0.3215], ["P", 0.625, 0.125, 0.3215], ["P", 0.875, 0.375, 0.3215], ["P", 0.625, 0.625, 0.3215], ["P", 0.875, 0.875, 0.3215], ["In", 0.0, 0.0, 0.2756], ["In", 0.25, 0.25, 0.2756], ["In", 0.0, 0.5, 0.2756], ["In", 0.25, 0.75, 0.2756], ["In", 0.5, 0.0, 0.2756], ["In", 0.75, 0.25, 0.2756], ["In", 0.5, 0.5, 0.2756], ["In", 0.75, 0.75, 0.2756], ["P", 0.125, 0.375, 0.2297], ["P", 0.375, 0.125, 0.2297], ["P", 0.125, 0.875, 0.2297], ["P", 0.375, 0.625, 0.2297], ["P", 0.625, 0.375, 0.2297], ["P", 0.875, 0.125, 0.2297], ["P", 0.625, 0.875, 0.2297], ["P", 0.875, 0.625, 0.2297], ["In", 0.0, 0.25, 0.1837], ["In", 0.25, 0.0, 0.1837], ["In", 0.0, 0.75, 0.1837], ["In", 0.25, 0.5, 0.1837], ["In", 0.5, 0.25, 0.1837], ["In", 0.75, 0.0, 0.1837], ["In", 0.5, 0.75, 0.1837], ["In", 0.75, 0.5, 0.1837], ["P", 0.125, 0.125, 0.1378], ["P", 0.375, 0.375, 0.1378], ["P", 0.125, 0.625, 0.1378], ["P", 0.375, 0.875, 0.1378], ["P", 0.625, 0.125, 0.1378], ["P", 0.875, 0.375, 0.1378], ["P", 0.625, 0.625, 0.1378], ["P", 0.875, 0.875, 0.1378], ["In", 0.9962, 0.0038, 0.0934], ["In", 0.252, 0.2524, 0.0895], ["In", 0.0046, 0.4987, 0.0913], ["In", 0.253, 0.7489, 0.0892], ["In", 0.502, 0.9924, 0.0887], ["In", 0.753, 0.2493, 0.0924], ["In", 0.4959, 0.5042, 0.0902], ["In", 0.7487, 0.7482, 0.0917], ["P", 0.1362, 0.3905, 0.0415], ["P", 0.3758, 0.1249, 0.0416], ["P", 0.1141, 0.8737, 0.0488], ["P", 0.3771, 0.6236, 0.0376], ["P", 0.6329, 0.3834, 0.0462], ["P", 0.882, 0.1324, 0.0469], ["P", 0.619, 0.852, 0.0423], ["P", 0.8797, 0.6255, 0.0457], ["In", 0.0211, 0.2523, 0.9995], ["In", 0.2187, 0.0102, 0.0036], ["In", 0.9818, 0.7669, 0.9983], ["In", 0.2222, 0.5403, 0.9885], ["In", 0.5339, 0.2371, 0.0037], ["In", 0.7513, 0.9953, 0.0094], ["In", 0.518, 0.7037, 0.9832], ["In", 0.7859, 0.4776, 0.0009], ["O", 0.1149, 0.1212, 0.974], ["O", 0.745, 0.5577, 0.858], ["Hf", 0.8717, 0.6265, 0.899], ["O", 0.454, 0.6742, 0.8417], ["O", 0.6834, 0.9359, 0.6552], ["O", 0.9513, 0.7495, 0.9338], ["Hf", 0.1749, 0.0945, 0.6422], ["O", 0.854, 0.493, 0.7648], ["O", 0.3001, 0.9811, 0.6269], ["Hf", 0.3917, 0.8958, 0.9212], ["O", 0.7584, 0.3302, 0.8766], ["O", 0.92, 0.6686, 0.6904], ["Y", 0.2636, 0.5249, 0.5427], ["O", 0.3145, 0.4029, 0.59], ["O", 0.3893, 0.2155, 0.8116], ["O", 0.3256, 0.7372, 0.913], ["O", 0.3854, 0.8177, 0.4904], ["Y", 0.7556, 0.7646, 0.6766], ["O", 0.8704, 0.9132, 0.974], ["O", 0.1932, 0.3863, 0.5042], ["O", 0.1393, 0.1724, 0.5874], ["Y", 0.3733, 0.8097, 0.8073], ["O", 0.1294, 0.6808, 0.9742], ["O", 0.9637, 0.3861, 0.5238], ["O", 0.4425, 0.8995, 0.8627], ["Hf", 0.7598, 0.6989, 0.564], ["O", 0.8526, 0.8501, 0.5807], ["Hf", 0.2677, 0.2856, 0.7116], ["O", 0.2813, 0.1352, 0.7437], ["Y", 0.0245, 0.7928, 0.55], ["O", 0.5765, 0.2867, 0.9402], ["O", 0.1605, 0.2699, 0.854], ["O", 0.7461, 0.0371, 0.9099], ["O", 0.6947, 0.5892, 0.6991], ["O", 0.5831, 0.6581, 0.5494], ["Y", 0.0525, 0.8032, 0.6748], ["Y", 0.6215, 0.4516, 0.9071], ["O", 0.5099, 0.4343, 0.6561], ["Hf", 0.8748, 0.2793, 0.6527], ["Y", 0.7923, 0.1241, 0.8434], ["O", 0.5145, 0.597, 0.9296], ["O", 0.026, 0.6512, 0.8656], ["Y", 0.8378, 0.003, 0.6239], ["O", 0.9246, 0.6445, 0.5552], ["O", 0.0645, 0.3037, 0.9325], ["O", 0.8264, 0.0227, 0.7582], ["O", 0.2353, 0.5587, 0.8444], ["O", 0.0727, 0.0878, 0.7837], ["Hf", 0.207, 0.1796, 0.8032], ["Y", 0.9816, 0.0686, 0.7156], ["Y", 0.6594, 0.2148, 0.562], ["O", 0.3092, 0.2338, 0.6495], ["O", 0.4094, 0.5109, 0.7521], ["O", 0.9764, 0.4247, 0.8257], ["O", 0.6388, 0.5721, 0.4705], ["O", 0.4552, 0.8229, 0.6083], ["O", 0.9442, 0.3546, 0.7111], ["Y", 0.6005, 0.7616, 0.8715], ["Hf", 0.2827, 0.812, 0.6206], ["O", 0.1743, 0.3264, 0.7665], ["O", 0.7283, 0.3765, 0.6913], ["O", 0.9611, 0.9208, 0.5078], ["Y", 0.5278, 0.9965, 0.6196], ["O", 0.966, 0.1266, 0.6445], ["O", 0.6965, 0.8467, 0.7329], ["Y", 0.0631, 0.9429, 0.8268], ["Hf", 0.8487, 0.5179, 0.7022], ["O", 0.6718, 0.336, 0.5074], ["O", 0.116, 0.9755, 0.6843], ["O", 0.1095, 0.8292, 0.6087], ["O", 0.5359, 0.838, 0.9421], ["Y", 0.1197, 0.4398, 0.8799], ["O", 0.7557, 0.5167, 0.5611], ["O", 0.0922, 0.1588, 0.4929], ["O", 0.7922, 0.1445, 0.6891], ["O", 0.4367, 0.4965, 0.5077], ["O", 0.8564, 0.3251, 0.9766], ["O", 0.1038, 0.51, 0.5853], ["Y", 0.7417, 0.2568, 0.7438], ["Y", 0.5624, 0.4632, 0.7187], ["Y", 0.1152, 0.135, 0.9046], ["Y", 0.1365, 0.7741, 0.9125], ["O", 0.6467, 0.8378, 0.8181], ["O", 0.8806, 0.1317, 0.5466], ["Hf", 0.4606, 0.7747, 0.5473], ["O", 0.834, 0.2642, 0.7998], ["O", 0.5272, 0.9281, 0.5383], ["O", 0.6204, 0.1261, 0.7568], ["Y", 0.6784, 0.4766, 0.6263], ["O", 0.441, 0.0687, 0.9133], ["O", 0.5061, 0.1763, 0.5992], ["O", 0.4301, 0.9916, 0.7886], ["O", 0.2454, 0.0588, 0.8484], ["O", 0.4435, 0.2826, 0.7244], ["Hf", 0.4327, 0.0712, 0.8444], ["O", 0.9463, 0.4729, 0.9062], ["O", 0.6512, 0.0927, 0.4922], ["O", 0.1954, 0.8094, 0.842], ["O", 0.8975, 0.9061, 0.6804], ["O", 0.6931, 0.0405, 0.5827], ["Y", 0.1617, 0.3644, 0.6258], ["O", 0.8734, 0.4735, 0.6391], ["Hf", 0.0157, 0.222, 0.5469], ["O", 0.9834, 0.3209, 0.6021], ["O", 0.7567, 0.5516, 0.9436], ["O", 0.4701, 0.4465, 0.8667], ["Hf", 0.0235, 0.4107, 0.767], ["O", 0.0975, 0.5572, 0.7601], ["Y", 0.2609, 0.5919, 0.7223], ["O", 0.7421, 0.7916, 0.5098], ["Hf", 0.8968, 0.3157, 0.9166], ["O", 0.255, 0.5003, 0.9266], ["Hf", 0.3691, 0.5827, 0.8861], ["O", 0.2199, 0.4371, 0.6859], ["O", 0.8758, 0.9585, 0.8431], ["Hf", 0.4536, 0.1125, 0.7422], ["O", 0.5596, 0.3939, 0.5776], ["O", 0.1426, 0.6382, 0.4979], ["Hf", 0.1194, 0.6776, 0.8103], ["Hf", 0.9385, 0.4804, 0.5767], ["O", 0.6218, 0.0933, 0.9828], ["O", 0.1269, 0.2125, 0.6854], ["Hf", 0.7955, 0.4261, 0.8203], ["O", 0.7087, 0.6721, 0.6209], ["Hf", 0.6006, 0.125, 0.9204], ["O", 0.2495, 0.7223, 0.7695], ["O", 0.0416, 0.9418, 0.8974], ["O", 0.5146, 0.0334, 0.6932], ["O", 0.7516, 0.2911, 0.6125], ["Y", 0.8047, 0.8536, 0.7899], ["Y", 0.4522, 0.3922, 0.8042], ["Hf", 0.6058, 0.487, 0.5264], ["O", 0.5932, 0.1304, 0.8561], ["O", 0.9345, 0.1674, 0.8874], ["Hf", 0.871, 0.9113, 0.9094], ["O", 0.6366, 0.396, 0.7835], ["O", 0.3018, 0.7148, 0.5662], ["O", 0.2429, 0.9306, 0.9468], ["O", 0.7814, 0.7769, 0.8889], ["Y", 0.7769, 0.9707, 0.526], ["Hf", 0.6898, 0.0057, 0.7144], ["O", 0.2387, 0.7273, 0.6718], ["O", 0.0004, 0.7942, 0.7917], ["Hf", 0.4388, 0.3227, 0.6177]]}, "definitions": "The barrier for holes is the channel's valence edge less the insulator's, and that for electrons is the insulator's conduction edge less the channel's. By our own rule, the glass's valence edge passes over one filled level for every 20 anions, which in oxides usually puts it 0.2 to 0.7 eV under the highest, and with nitrogen can put it further. Its conduction edge passes over up to as many empty levels that are spread over fewer than ten atoms.", "run_times": ["r²SCAN and HSE06 on the channel's crystal in our DFT code (8 atoms): 28 s on 16 vCPUs (AMD EPYC).", "melt, quench and vibrations of the glass with PET-MAD, 6 runs (99 atoms): 831 to 927 s each on 4 vCPUs (Intel Xeon).", "r²SCAN relaxation of the glass in our DFT code, 6 runs (99 atoms): 112 to 301 s each on 16 vCPUs (AMD EPYC, Intel Xeon).", "levels of the glass in our DFT code, once with HSE06 and twice with dielectric-dependent PBE0, 6 runs (99 atoms): 342 to 863 s each on 16 vCPUs (AMD EPYC, Intel Xeon).", "melt and quench of the insulator on the channel with PET-MAD, 10 runs (232 atoms): 573 to 1,317 s each on 16 vCPUs (AMD EPYC, Intel Xeon).", "r²SCAN relaxation of the stack in our DFT code, 10 runs (232 atoms): 196 to 885 s each on 16 vCPUs (AMD EPYC, Intel Xeon)."]}